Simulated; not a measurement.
{"formula": "Co12In4C3", "space_group": "P4/mmm", "property": "relaxed structure and formation energy", "method": {"name": "r²SCAN", "program": "dft", "known_error": "On magnetic metals in our tests, it missed measured formation enthalpies by 0.08 eV per atom and volumes by 2% on average. Its competing phases and elements may have used any of our builds. Put on one zero, their energies agreed within 0.13 meV per atom in nine of ten, but about one magnetic run in fifty ended in another state."}, "notes": ["A learned potential took the relaxation's first steps, and DFT finished it. No distortion of lower symmetry was looked for, except any that an order of spins or orbitals brings, so the crystal may be unstable against one.", "The hull is built from a list of measured and predicted phases of these elements, in the same method. Most of those were relaxed by a learned potential and then loosely by DFT, which in a few left the potential's cell as it was.", "In our tests the cohesive energies of 22 transition metals missed by 0.4 eV per atom on average, and a compound carries its elements' errors in proportion.", "The states at the Fermi level are averaged over about 0.1 eV.", "A label such as Co1 counts that element's sites, in the structure's order.", "Our list of phases has no other structure of this formula, so none was compared.", "The relaxed crystal is itself among the listed phases, one from the Materials Project.", "r²SCAN puts the magnetic metals Cr, Fe and Co too low in energy beside many of their compounds, so one that has been made can seem unstable, most of all where that element is among its competing phases. In our tests, the formation energies of CoSb, Co₂P, Zr₂Co, HfCo₂, FeGe, FeSi and Cr₃Si lay about 0.1 to 0.2 eV per atom above measured ones, but those of Pt's alloys with Cr or Fe (CrPt₃, FePt, FePt₃ and Fe₃Pt) lay about as far below.", "r²SCAN can give a metal moments that are too large, or that the real one lacks, and can choose the wrong order."], "structure": {"cell": {"a": 3.837, "c": 14.977}, "sites": [["Co", "2e", 0, 0.5, 0.5], ["Co", "2f", 0, 0.5, 0], ["Co", "2g", 0, 0, 0.1281], ["Co", "2g", 0, 0, 0.3826], ["Co", "4i", 0, 0.5, 0.2527], ["In", "2h", 0.5, 0.5, 0.1263], ["In", "2h", 0.5, 0.5, 0.3768], ["C", "1a", 0, 0, 0], ["C", "2g", 0, 0, 0.2577]], "relaxed_in": "r²SCAN", "before_relaxation": {"source": "a calculated one from the Alexandria database", "space_group": "P4/mmm", "cell": {"a": 3.827, "c": 15.118}, "sites": [["Co", "2e", 0, 0.5, 0.5], ["Co", "2f", 0, 0.5, 0], ["Co", "2g", 0, 0, 0.1269], ["Co", "2g", 0, 0, 0.3819], ["Co", "4i", 0, 0.5, 0.2508], ["In", "2h", 0.5, 0.5, 0.1257], ["In", "2h", 0.5, 0.5, 0.3775], ["C", "1a", 0, 0, 0], ["C", "2g", 0, 0, 0.2574]]}}, "values": {"formation_energy_eV_per_atom": 0.125, "energy_above_hull_meV_per_atom": 129, "cohesive_energy_eV_per_atom": 4.57, "band_gap_eV": 0.0, "states_at_fermi_level_per_eV_per_atom": 0.43, "unenhanced_sommerfeld_coefficient_mJ_per_K2_per_mol_of_atoms": 1.01, "density_g_per_cm3": 9.05, "volume_Å3_per_atom": 11.61, "magnetic_order": "ferrimagnetic", "kind_of_order_is_decided_in_this_method": true, "net_moment_μB_per_formula_unit": 2.45, "dimensions_of_bonding": 3, "is_polar": false, "nearest_neighbours_Å": {"Co–C": 1.87, "Co–Co": 2.6, "Co–In": 2.66}, "neighbours": {"Co1": "8 Co (4 at 2.60 and 4 at 2.71 Å) and 4 In at 2.66 Å [cuboctahedron]", "Co2, Co3 and Co5": "2 C at 1.92 to 1.94 Å (175 to 180° apart), 4 In at 2.67 to 2.71 Å and 8 Co at 2.68 to 2.73 Å", "Co4": "1 C at 1.87 Å, 8 Co (4 at 2.60 and 4 at 2.73 Å) and 4 In at 2.71 Å", "In1 and In2": "12 Co at 2.66 to 2.71 Å [cuboctahedron]", "C1 and C2": "6 Co at 1.87 to 1.94 Å [CCo₆ octahedron]"}, "shortest_distances_of_other_pairs_Å": {"In–In": 3.69}, "lowest_mixture_of_other_formulas": [{"formula": "Co", "share_of_atoms": 0.561}, {"formula": "CoIn3", "space_group": "P4_2/mnm", "share_of_atoms": 0.281, "formation_energy_eV_per_atom": -0.011, "structure_is_from": "the Materials Project"}, {"formula": "C", "share_of_atoms": 0.158}], "energy_above_that_mixture_meV_per_atom": 129}, "notes_on_the_results": {"notes": ["The formation energy is relative to ferromagnetic fcc Co (lower in r²SCAN than its usual form), tetragonal In and graphite."]}, "run_times": {"relaxation_and_ground_state": ["The learned potential PET-OMat, first guess at the structure, which DFT may not use (19 atoms): 8 s on 4 vCPUs (AMD EPYC).", "r²SCAN single point, 2 runs (19 atoms): 23 s (200 k-points, light settings) and 59 s (36 k-points, spin-polarised) on 4 vCPUs (Intel Xeon).", "r²SCAN single point, 63 runs (spin-polarised): from 12 s to 1.9 min (both of those: 19 atoms, 200 k-points, light settings) on 16 vCPUs (Intel Xeon), summing to 45 min.", "r²SCAN relaxation, 4 runs (spin-polarised): from 23 s (19 atoms, 196 k-points, 5 steps) to 3.6 min (38 atoms, 100 k-points, 5 steps) on 16 vCPUs (Intel Xeon), summing to 5.1 min.", "r²SCAN single point, 6 runs (19 atoms, 200 k-points, spin-polarised, light settings): 8.6 to 17 min each on 16 vCPUs (Intel Xeon), summing to 78 min.", "r²SCAN single point with band energies (19 atoms, 392 k-points, bands at 111 k-points, spin-polarised): 63 s on 16 vCPUs (Intel Xeon).", "Together these used 35 vCPU-hours."]}}